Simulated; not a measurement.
{"formula": "Mg3ZnS4", "space_group": "P-43m", "property": "point defect", "of": {"defect": "F on S's site"}, "method": {"name": "r²SCAN supercell at one k-point, searched from several starting structures in PBEsol, corrected for its size, and set against HSE06's band edges", "program": "VASP 6.6.1, with our DFT code for the band edges and the permittivity, and pydefect 0.10.1 for the correction"}, "notes": ["Charges from +1 to −1 were calculated, in a supercell of 48 atoms whose images lie 9.7 Å apart. There, at one mean-value k-point, away from Γ, VASP relaxed twelve defect structures with PBEsol, and then, with r²SCAN, the best at each charge that the defect held. A relaxation stops, often at its first step in the second functional, once it is predicted to gain under 4 meV more in the first or 8 meV in the second, and that gain is counted. One that runs out of steps may have up to 50 meV left. The size correction (after Kumagai and Oba) uses a static permittivity of 6.8.", "The remaining notes are on the crystal's structure and ground state.", "The gap in r²SCAN is typically 20 to 30% too narrow, by our tests."], "caution": "Some of these results are doubtful; see the notes after them.", "values": {"host_band_gap_eV": 4.1, "stable_charges": [1, -1], "further_charges_may_be_stable": true, "transition_levels": [{"charges": "+1/-1", "above_valence_band_eV": 3.35, "below_conduction_band_eV": 0.75}], "formation_energy_with_fermi_level_at_valence_band_top_eV": {"+1": -1.14, "0": 2.23, "-1": 5.55}, "formation_energy_with_fermi_level_in_mid_gap_eV": 0.91, "growth_for_these_energies": {"favours_the_defect": "most", "chemical_potentials_from_elements_at_0_K_eV": {"F": -5.06, "S": -1.96}, "in_equilibrium_with": ["the phases into which the crystal would decompose, in its place", "elemental Zn", "solid MgS from the Materials Project", "solid ZnS from the Materials Project", "solid MgF₂ from the Materials Project"]}, "capture_of_a_carrier": {"charge_before": -1, "captures": "hole", "zero_phonon_line_eV": 3.33, "relaxation_energy_eV": 1.18, "mean_phonon_energy_meV": 28, "huang_rhys_factor": 41.7, "classical_barrier_to_nonradiative_capture_eV": 0.98, "emission_peak_if_radiative_eV": 2.15, "emission_width_at_300_K_eV": 0.61}}, "structure": {"cell": {"a": 5.594}, "sites": [["Mg", "3c", 0, 0.5, 0.5], ["Zn", "1a", 0, 0, 0], ["S", "4e", 0.2437, 0.2437, 0.2437]], "relaxed_in": "r²SCAN", "starting_structure": "a calculated one from the Alexandria database"}, "ground_state": {"method": "r²SCAN", "program": "our DFT code", "energy_above_hull_meV_per_atom": 35, "magnetic_order": "none"}, "notes_on_the_results": {"notes": ["Aligned by the mean electrostatic potential, HSE06's valence-band top lies 0.45 eV below r²SCAN's, and its conduction-band bottom 0.07 eV above r²SCAN's, whose gap is 3.58 eV with the supercell's settings. Unless it is said below, a deep level stays put while those edges move, so its depth changes by that edge's shift.", "The level (+1/−1) takes more than one electron at once, but there the charge 0 lies 0.02 eV higher, so near that a negative U isn't shown.", "At a charge of +1, it has 3 Mg at 2.12 Å, where S had 1 Zn at 2.36 Å and 3 Mg at 2.44 Å (of which 1 Zn is now 3.74 Å away), and lies 0.7 Å off the site. At a charge of −1, it has 3 Mg at 1.98 to 2.10 Å, where S had 1 Zn at 2.36 Å and 3 Mg at 2.44 Å (of which 1 Zn is now 3.12 Å away), and lies 1.3 Å off the site.", "These energies put the crystal 35 meV per atom above its competing phases of other formulas, so it is taken as level with them, which narrows the chemical potentials' range or fixes them.", "At a charge of −1 the defect can capture a hole from the valence-band top, which frees 3.33 eV. The atoms then move, by 5.9 amu^½ Å in mass-weighted distance, and give 1.18 eV to phonons, so the emission peaks at 2.15 eV. Of that relaxation, 0.16 eV is the correction for the cell's size, mostly for the ions' polarisation beyond it. The motion and its forces are only those within the cell. By the forces that set off that motion, the phonons' mean energy is 28 meV, and so the Huang–Rhys factor is 42. That makes the band 0.43 eV wide at half its height in the cold, and 0.61 eV at 300 K. The two states' parabolas cross 0.98 eV up, which is the classical barrier to capture without light. Any error in HSE06's gap passes into these energies. This capture is at the level (0/−1), 3.33 eV above the valence-band top and 0.77 eV below the conduction-band bottom. That isn't among the levels above, since the state at a charge of 0 misses being stable by 0.02 eV where it comes nearest. In that state, with one unpaired electron and 46% of the atoms' spin on one Zn, it has 3 Mg at 2.07 Å, where S had 1 Zn at 2.36 Å and 3 Mg at 2.44 Å (of which 1 Zn is now 3.30 Å away), and lies 0.9 Å off the site. Stiff modes rule the phonons' mean energy, so the Huang–Rhys factor is a lower bound. In our tests in GaN, this method's emission peaks were 0.15 to 0.9 eV too low.", "F₂ is taken as no richer than at 1000 K and 1 bar, and all else is at 0 K. With the Fermi level less than 1.14 eV above the valence-band top its energy is below zero, so it would form until it had pushed the Fermi level back.", "Only the nearest neighbours are listed, so longer bonds may be left out. HSE06 often makes so wide a gap too narrow, by a few tenths of an eV or, in the widest, by over 2 eV, so levels may lie further from one edge or both than is given, and one just inside the true gap may be missed. The edges' error also passes into the formation energies of charged states, and of those with a shallow or localised carrier."], "on_the_method": {"known_error": "Twenty donors' levels were 0.15 eV from measured ones on average, but the seven deeper than 0.1 eV were 0.4 off and the worst 1.4; formation energies were 0.5 eV off for Schottky and Frenkel pairs, nearly all in halides, and a like calculation of neutral oxygen vacancies was 0.8 eV off."}}, "run_times": {"this_property": ["Our DFT code, r²SCAN single point (8 atoms, 54 k-points): 2 s on 4 vCPUs (AMD EPYC 9R45).", "Our DFT code, HSE06 single point (8 atoms, 32 k-points): 11 s on 16 vCPUs (AMD EPYC).", "Our DFT code, r²SCAN single point with band energies (8 atoms, 108 k-points, bands at 4 k-points): 6 s on 4 vCPUs (AMD EPYC).", "Our DFT code, r²SCAN DFPT Γ-point phonons, permittivity and Born charges with their ground state (8 atoms, 54 k-points, further k-points of its own for the field's response): 38 s on 4 vCPUs (AMD EPYC).", "pydefect, finite-size charge corrections, 15 runs: 2 to 3 s each on 4 vCPUs (AMD EPYC), summing to 33 s.", "Its runs, timed or not, include those on the perfect crystal, and any on an element, but not those behind its hull of competing phases."]}}